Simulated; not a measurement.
{"formula": "SrCuO2(O2)", "space_group": "P-1", "property": "phonon spectrum", "method": {"name": "harmonic phonons by finite displacements in r²SCAN", "program": "The DFT code for the forces and phonopy 4.13 for the interpolation, with our own scripts for the force constants and sums", "known_error": "In our tests of r²SCAN on magnetic insulators, mostly with a U, the highest optical frequency at Γ, without any longitudinal shift, was typically 1% from the measured one and at worst 35% (17 crystals), and the entropy, which lacks the spins' part, up to 22% too low (4)."}, "notes": ["The force constants are from frozen waves at 8 distinct wavevectors, on a superlattice that is at least 8 Å across.", "The LO–TO splitting is from Born charges and ε∞ found by perturbation theory with PBEsol, on the crystal as relaxed in PBEsol, so the longitudinal modes and the highest frequency are less sure than the rest.", "On a superlattice under 10 Å across the displacements may be off by 5% or more, since it has few of the long waves on which they rest.", "The sums over the modes are given whether or not the crystal survives to each temperature, and leave out anharmonicity, thermal expansion and the spins' part.", "An instability between the calculated wavevectors could be missed, as could a weak one to a uniform strain.", "The Debye temperature is that of a Debye spectrum with the same mean frequency, and can lie far from the usual one, which rests on the sound waves.", "The dispersion's lines are in the reciprocal axes of the conventional cell, and run from Γ up to the wave that doubles the primitive cell. A point with * is interpolated, which is least sure for the lowest branches, and can make a real mode imaginary. At ζ = 0 the longitudinal modes have their shift for that direction. On a superlattice under 10 Å across, a low mode with * can be off by half or more, as one was in our test of HfVGe.", "Wavevectors q are in the reciprocal axes of the conventional cell.", "The remaining notes are on the crystal's structure and ground state.", "r²SCAN can choose the wrong magnetic order, or give one to a crystal that really has none."], "caution": "The crystal's structure or ground state is in some doubt; see the notes after the results.", "structure": {"cell": {"a": 4.476, "b": 5.661, "c": 6.469, "alpha": 76.23, "beta": 87.42, "gamma": 86}, "sites": [["Sr", "2i", 0.217, 0.0728, 0.2131], ["Cu", "2i", 0.1937, 0.3979, 0.655], ["O", "2i", 0.0692, 0.707, 0.5089], ["O", "2i", 0.269, 0.1007, 0.8158], ["O", "2i", 0.2882, 0.5942, 0.1216], ["O", "2i", 0.4896, 0.5389, 0.7782]], "relaxed_in": "r²SCAN", "starting_structure": "a calculated one from the Alexandria database"}, "values": {"has_imaginary_modes": false, "highest_frequency_cm-1": 1181, "optical_frequencies_at_gamma_cm-1": [92, 99, 111, 116, 140, 149, 171, 172, 178, 189, 206, 221, 232, 268, 268, 285, 298, 318, 322, 337, 375, 378, 389, 499, 508, 557, 579, 591, 600, 669, 679, 1126, 1181], "frequencies_at_zone_boundary_cm-1": {"q = (0, 0, 1/2)": [41, 60, 64, 76, 104, 119, 126, 129, 142, 152, 170, 181, 185, 211, 224, 241, 258, 264, 299, 300, 317, 327, 352, 373, 379, 387, 491, 518, 558, 582, 600, 604, 670, 694, 1126, 1180], "q = (0, 1/2, 1/2)": [46, 78, 95, 100, 117, 121, 123, 127, 136, 154, 159, 181, 186, 199, 225, 237, 261, 265, 297, 304, 306, 323, 352, 373, 376, 389, 494, 517, 559, 582, 585, 602, 676, 685, 1125, 1180], "q = (1/2, 0, 1/2)": [48, 88, 96, 110, 122, 126, 127, 137, 141, 148, 162, 182, 183, 199, 213, 242, 276, 277, 283, 291, 316, 324, 345, 374, 399, 407, 497, 512, 554, 578, 593, 600, 667, 679, 1127, 1181], "q = (1/2, 1/2, 0)": [63, 90, 98, 99, 117, 119, 136, 144, 145, 156, 168, 178, 178, 188, 210, 246, 272, 276, 283, 288, 299, 344, 351, 366, 397, 406, 498, 520, 557, 579, 587, 598, 673, 674, 1130, 1173], "q = (0, 1/2, 0)": [65, 70, 79, 87, 110, 133, 134, 147, 151, 158, 163, 174, 183, 202, 219, 232, 261, 270, 279, 298, 316, 334, 335, 374, 380, 390, 502, 509, 558, 580, 592, 595, 681, 702, 1124, 1181], "q = (1/2, 1/2, 1/2)": [65, 78, 87, 103, 107, 122, 125, 127, 148, 153, 168, 169, 186, 204, 216, 245, 253, 282, 285, 299, 326, 330, 346, 372, 384, 412, 507, 512, 555, 586, 587, 597, 667, 674, 1125, 1179], "q = (1/2, 0, 0)": [79, 91, 104, 113, 116, 129, 132, 140, 144, 162, 164, 168, 181, 193, 206, 249, 258, 272, 284, 284, 312, 345, 348, 368, 402, 402, 489, 521, 556, 582, 598, 601, 666, 674, 1134, 1174]}, "dispersion_cm-1": {"(ζ, 0, 0)": {"ζ = 0": [0, 0, 0, 92, 99, 111, 126, 140, 149, 171, 175, 178, 189, 207, 221, 232, 268, 270, 290, 298, 319, 322, 338, 375, 389, 396, 499, 508, 557, 584, 600, 600, 673, 679, 1137, 1181], "ζ = 1/4*": [51, 55, 72, 107, 108, 126, 135, 142, 145, 162, 168, 175, 180, 204, 209, 243, 259, 273, 284, 295, 312, 334, 347, 371, 395, 400, 494, 514, 555, 584, 598, 601, 670, 676, 1136, 1178], "ζ = 1/2": [79, 91, 104, 113, 116, 129, 132, 140, 144, 162, 164, 168, 181, 193, 206, 249, 258, 272, 284, 284, 312, 345, 348, 368, 402, 402, 489, 521, 556, 582, 598, 601, 666, 674, 1134, 1174]}, "(0, ζ, 0)": {"ζ = 0": [0, 0, 0, 92, 99, 112, 119, 140, 149, 171, 177, 184, 207, 216, 221, 232, 268, 269, 285, 298, 319, 322, 337, 375, 378, 389, 501, 508, 557, 579, 592, 600, 679, 701, 1126, 1181], "ζ = 1/4*": [36, 46, 79, 93, 100, 105, 125, 140, 151, 164, 175, 184, 196, 208, 220, 232, 266, 270, 281, 299, 316, 329, 336, 374, 380, 389, 501, 508, 557, 579, 593, 598, 680, 701, 1125, 1181], "ζ = 1/2": [65, 70, 79, 87, 110, 133, 134, 147, 151, 158, 163, 174, 183, 202, 219, 232, 261, 270, 279, 298, 316, 334, 335, 374, 380, 390, 502, 509, 558, 580, 592, 595, 681, 702, 1124, 1181]}, "(0, 0, ζ)": {"ζ = 0": [0, 0, 0, 92, 99, 115, 123, 140, 149, 171, 172, 178, 196, 207, 221, 232, 268, 269, 290, 298, 319, 322, 350, 375, 378, 389, 499, 508, 557, 583, 600, 601, 679, 681, 1128, 1181], "ζ = 1/4*": [26, 37, 52, 81, 95, 121, 127, 137, 144, 159, 171, 184, 188, 209, 223, 237, 256, 275, 289, 307, 309, 328, 351, 374, 378, 388, 494, 514, 557, 583, 600, 603, 672, 689, 1127, 1180], "ζ = 1/2": [41, 60, 64, 76, 104, 119, 126, 129, 142, 152, 170, 181, 185, 211, 224, 241, 258, 264, 299, 300, 317, 327, 352, 373, 379, 387, 491, 518, 558, 582, 600, 604, 670, 694, 1126, 1180]}}, "density_of_states": {"bin_width_cm-1": 100, "percent_of_modes": [10, 27, 18, 16, 3, 13, 7, 0, 0, 0, 0, 6]}, "mean_frequency_cm-1": 349, "mean_frequency_by_element_cm-1": {"Sr": 132, "Cu": 269, "O": 423}, "debye_temperature_of_the_mean_frequency_K": 670, "widest_gap_cm-1": 418, "branch_groups": [{"branches": 23, "range_cm-1": [0, 354], "kinetic_energy_percent": {"O": 54, "Sr": 26, "Cu": 20}}, {"branches": 3, "range_cm-1": [366, 412], "kinetic_energy_percent": {"O": 90}}, {"branches": 2, "range_cm-1": [489, 521], "kinetic_energy_percent": {"O": 99}}, {"branches": 1, "range_cm-1": [554, 559], "kinetic_energy_percent": {"O": 89, "Cu": 11}}, {"branches": 3, "range_cm-1": [576, 612], "kinetic_energy_percent": {"O": 88, "Cu": 12}}, {"branches": 2, "range_cm-1": [666, 706], "kinetic_energy_percent": {"O": 71, "Cu": 29}}, {"branches": 1, "range_cm-1": [1124, 1143], "kinetic_energy_percent": {"O": 100}}, {"branches": 1, "range_cm-1": [1173, 1181], "kinetic_energy_percent": {"O": 100}}], "zero_point_energy_meV_per_atom": 64.9, "vibrational_free_energy_meV_per_atom": {"50 K": 65, "100 K": 63, "200 K": 51, "298 K": 32, "600 K": -63, "1000 K": -244}, "vibrational_entropy_J_per_K_mol_atoms": {"50 K": 1.8, "100 K": 6.3, "200 K": 15.1, "298 K": 22.2, "600 K": 37.2, "1000 K": 49.3}, "isochoric_heat_capacity_J_per_K_mol_atoms": {"50 K": 3.8, "100 K": 9.4, "200 K": 16.1, "298 K": 19.4, "600 K": 23.0, "1000 K": 24.2}, "isochoric_specific_heat_at_298_K_J_per_g_K": 0.54, "mean_on_site_force_constant_N_per_m": {"Sr": 106, "Cu": 407, "O": 241}, "rms_displacement_along_one_axis_at_298_K_Å": {"Sr": 0.098, "Cu": 0.092, "O": 0.113}, "rms_displacement_along_one_axis_at_0_K_Å": {"Sr": 0.042, "Cu": 0.041, "O": 0.063}, "rms_displacement_by_axis_at_298_K_Å": {"Sr": {"a": 0.091, "b": 0.093, "c": 0.106}, "Cu": {"a": 0.095, "b": 0.082, "c": 0.097}, "O": {"a": 0.108, "b": 0.108, "c": 0.122}}}, "ground_state": {"method": "r²SCAN", "program": "dft", "energy_above_hull_meV_per_atom": 91, "magnetic_order": "antiferromagnetic"}, "notes_on_the_results": {"notes": ["The optical frequencies at Γ are without the shift of the longitudinal modes, which takes none above the highest.", "The zone's boundary is listed only where a wave doubles the cell. The softest mode there has 39% of its kinetic energy on Sr, 31% on Cu and 30% on O.", "The forces are those of its calculated antiferromagnetic order at 0 K.", "The remaining notes are on the crystal's structure and ground state.", "Against the structure on which the magnetic orders were first compared, the lowest one's relaxation strains the crystal by up to 3.5% and shifts atoms by up to 0.12 Å.", "Where a spin is spread over several atoms, as here, the gap in r²SCAN was typically about half of HSE06's in our tests."]}, "run_times": {"this_property": ["r²SCAN single point, 163 runs (spin-polarised): from 14 s (12 atoms, 144 k-points) to 49 s (24 atoms, 72 k-points) on 16 vCPUs, summing to 86 min.", "PBEsol single point, 3 runs (12 atoms): from 17 s (60 k-points, spin-polarised) to 20 s (288 k-points) on 4 vCPUs (AMD EPYC), summing to 55 s.", "PBEsol relaxation, 2 runs (12 atoms, 120 k-points, spin-polarised, 11 steps): 36 to 46 s each on 16 vCPUs (AMD EPYC).", "PBEsol single point with band energies (12 atoms, 144 k-points, bands at 365 k-points): 14 s on 16 vCPUs (AMD EPYC).", "PBEsol single point with band energies, 2 runs (12 atoms, 144 k-points): 19 s (bands at 30 k-points) and 21 s (bands at 39 k-points) on 4 vCPUs (AMD EPYC).", "PBEsol DFPT permittivity and Born charges with their ground state (12 atoms, 144 k-points, further k-points of its own for the field's response): 25 s on 16 vCPUs (AMD EPYC).", "phonopy, phonon spectrum and thermal properties from given force constants (12 atoms): 18 s on 4 vCPUs (Intel Xeon).", "phonopy, phonon density of states from given force constants (12 atoms): 7 s on 4 vCPUs (Intel Xeon).", "phonopy, phonon dispersion from given force constants (12 atoms): 2 s on 4 vCPUs (Intel Xeon).", "Together these used 24 vCPU-hours."]}}